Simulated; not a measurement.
{"formula": "Fe4Al13", "space_group": "C2/m", "property": "relaxed structure and ground state", "method": {"name": "LAK", "program": "VASP 6.6.1", "in_general": "The crystal is relaxed with density functional theory in VASP, a plane-wave PAW code, using LAK, a meta-GGA functional, with spin. DFT starts from a learned potential's guess (PET-MAD or PET-OMat) where that lies near the starting structure, and from the starting structure too where the guess goes far. A few collinear magnetic orders are tried wherever a moment survives, and the relaxation keeps the starting symmetry unless such an order lowers it. All this is at 0 K, for perfectly ordered crystals, without zero-point energy, spin–orbit coupling, a Hubbard U or long-range dispersion forces. VASP gives the energies, forces and stresses, and our own optimiser moves the atoms and the cell, with the stress corrected for the finite cutoff."}, "values": {"volume_Å3_per_atom": 14.61, "density_g_per_cm3": 3.84, "formation_energy_eV_per_atom": -0.095, "band_gap_eV": 0.0, "magnetic_order": "antiferromagnetic", "net_spin_moment_μB_per_formula_unit": 0.0, "largest_atomic_spin_moment_μB": 1.91}, "structure": {"cell": {"a": 15.59, "b": 8.071, "c": 12.442, "beta": 107.88}, "sites": [["Fe", "4i", 0.0962, 0, 0.5152], ["Fe", "4i", 0.0998, 0, 0.8748], ["Fe", "4i", 0.4109, 0, 0.5135], ["Fe", "4i", 0.4161, 0, 0.1193], ["Fe", "8j", 0.181, 0.2991, 0.2231], ["Al", "2a", 0, 0, 0], ["Al", "4h", 0, 0.2502, 0.5], ["Al", "4i", 0.0182, 0, 0.6713], ["Al", "4i", 0.1731, 0, 0.2169], ["Al", "4i", 0.1905, 0, 0.7274], ["Al", "4i", 0.2613, 0, 0.5489], ["Al", "4i", 0.2638, 0, 0.9621], ["Al", "4i", 0.4194, 0, 0.7145], ["Al", "4i", 0.426, 0, 0.9204], ["Al", "4i", 0.4291, 0, 0.3249], ["Al", "8j", 0.0092, 0.2306, 0.1683], ["Al", "8j", 0.1349, 0.2071, 0.3902], ["Al", "8j", 0.1383, 0.2132, 0.0231], ["Al", "8j", 0.179, 0.2815, 0.8349], ["Al", "8j", 0.1872, 0.2874, 0.6112]], "relaxed_in": "LAK", "starting_structure": "a calculated one from the Materials Project", "before_relaxation": {"space_group": "C2/m", "cell": {"a": 15.302, "b": 7.987, "c": 12.301, "beta": 107.75}, "sites": [["Fe", "4i", 0.0967, 0, 0.5145], ["Fe", "4i", 0.0979, 0, 0.8763], ["Fe", "4i", 0.4092, 0, 0.5121], ["Fe", "4i", 0.4154, 0, 0.118], ["Fe", "8j", 0.1806, 0.2944, 0.2231], ["Al", "2a", 0, 0, 0], ["Al", "4h", 0, 0.251, 0.5], ["Al", "4i", 0.0206, 0, 0.6709], ["Al", "4i", 0.1748, 0, 0.2184], ["Al", "4i", 0.1942, 0, 0.7283], ["Al", "4i", 0.2599, 0, 0.544], ["Al", "4i", 0.263, 0, 0.9627], ["Al", "4i", 0.4147, 0, 0.7135], ["Al", "4i", 0.426, 0, 0.9202], ["Al", "4i", 0.434, 0, 0.3266], ["Al", "8j", 0.0072, 0.2342, 0.1689], ["Al", "8j", 0.1318, 0.2133, 0.3906], ["Al", "8j", 0.1376, 0.2186, 0.0223], ["Al", "8j", 0.1778, 0.2797, 0.8352], ["Al", "8j", 0.1853, 0.2827, 0.6111]]}}, "notes_on_the_results": {"notes": ["Relaxed Fe₄Al₁₃: space group C2/m, 51 atoms in the primitive cell, 14.61 Å³ per atom, 3.84 g/cm³", "Neighbours: Fe1 and Fe3 have 10 Al at 2.45 to 2.84 Å and 1 Fe at 2.90 to 2.91 Å. Fe2 has 10 Al at 2.45 to 2.70 Å. Fe4 has 11 Al at 2.48 to 2.88 Å. Fe5 has 9 Al at 2.42 to 2.61 Å. Al1 has 2 Fe at 2.52 Å and 10 Al (4 at 2.70, 4 at 2.77 and 2 at 3.18 Å) [distorted cuboctahedron]. Al2 has 4 Fe (2 at 2.48 and 2 at 2.49 Å) and 8 Al at 2.84 to 2.92 Å. Al3 has 3 Fe (1 at 2.45, 1 at 2.46 and 1 at 2.59 Å) and 7 Al at 2.56 to 2.89 Å. Al4 has 2 Fe at 2.42 Å (174° apart) and 11 Al at 2.87 to 3.18 Å. Al5 and Al8 have 4 Fe at 2.46 to 2.76 Å and 7 Al at 2.53 to 2.79 Å. Al6 and Al7 have 2 Fe at 2.45 to 2.57 Å and 10 Al at 2.68 to 2.98 Å. Al9 has 4 Fe (1 at 2.53, 2 at 2.60 and 1 at 2.66 Å) and 7 Al at 2.53 to 2.77 Å. Al10 has 3 Fe (1 at 2.45, 1 at 2.50 and 1 at 2.68 Å) and 7 Al at 2.56 to 2.92 Å. Al11 has 3 Fe (1 at 2.46, 1 at 2.58 and 1 at 2.61 Å) and 9 Al at 2.66 to 3.09 Å. Al12 and Al13 have 3 Fe (2 at 2.46 to 2.51 and 1 at 2.84 to 2.88 Å) and 9 Al at 2.67 to 3.09 Å. Al14 and Al15 have 3 Fe at 2.48 to 2.79 Å and 9 Al at 2.67 to 3.12 Å.", "Formation energy: −0.095 eV per atom, from ferromagnetic bcc Fe (space group Im-3m) and fcc Al (space group Fm-3m).", "Magnetism: antiferromagnetic, with no net moment. Spins are opposed in all of the Fe3–Fe3 pairs at 2.90 Å and in all of the Fe1–Fe1 pairs at 2.91 Å. The moments within atomic spheres, whose radii are about 0.4 of each atom's shortest bond and so grow with it, are Fe1 ±1.80, Fe2 ±1.27, Fe3 ±1.91, Fe4 ±1.67, Fe5 ±1.83, Al4 ±0.07, Al6 ±0.04, Al8 ±0.04, Al9 ±0.04 μB. A doubled cell would be over our limit of 80 atoms, so spins that are one cell apart were parallel in every start.", "This is the lowest state found from 14 collinear starts. On the structure relaxed from parallel spins, rougher runs with fewer k-points give the states these energies in meV per Fe, by the share of pairs that are opposed: this order (all of Fe1–Fe1 at 2.89 Å, all of Fe2–Fe4 at 4.05 Å, all of Fe1–Fe3 at 4.06 Å and none of Fe4–Fe5 at 4.23 Å), −19.1; none of Fe1–Fe1 at 2.89 Å, all of Fe2–Fe4 at 4.05 Å, none of Fe1–Fe3 at 4.06 Å and all of Fe4–Fe5 at 4.23 Å, −6.0; none of Fe1–Fe1 at 2.89 Å, none of Fe2–Fe4 at 4.05 Å, none of Fe1–Fe3 at 4.06 Å and all of Fe4–Fe5 at 4.23 Å (0.9 to 1.6 μB on Fe), 0. With the full k-points, this state lies 421 meV per Fe below parallel spins. The list leaves out further states, from +14.6 up.", "This order ends lower than in the list, after a relaxation that shifts atoms by up to 0.07 Å.", "Band gap (LAK): none, so it is a metal. The density of states at the Fermi level, averaged over about 0.1 eV, is 0.36 per eV per atom."]}, "run_times": {"this_calculation": ["The learned potential PET-OMat, first guess at the structure, which DFT may not use (51 atoms): 12 s on 4 vCPUs (AMD EPYC).", "VASP, LAK single point, 15 runs (51 atoms, light settings): from 12 min (30 k-points) to 4.9 h (30 k-points, spin-polarised) on 16 vCPUs, summing to 18 h.", "VASP, LAK single point, 3 runs (51 atoms, 72 k-points, spin-polarised): 43 min to 2.1 h each on 32 vCPUs, summing to 4.1 h.", "The learned potential PET-OMat, finite-difference Hessian to precondition DFT's relaxation, 4 runs (51 atoms): 17 to 21 s each on 4 vCPUs, summing to 73 s.", "VASP, LAK relaxation, 3 runs (51 atoms, 30 k-points, spin-polarised): from 1.9 h (6 steps) to 4.3 h (12 steps) on 32 vCPUs (AMD EPYC), summing to 8.3 h.", "VASP, LAK relaxation, unfinished (51 atoms, 30 k-points, spin-polarised): 10 h on 32 vCPUs (AMD EPYC).", "VASP, LAK single point with band energies (51 atoms, 72 k-points, bands at 77 k-points, spin-polarised): 99 min on 32 vCPUs (Intel Xeon).", "Together these used 1052 vCPU-hours."]}}